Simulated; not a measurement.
{"formula": "V5CrGa2", "space_group": "I4/mmm", "property": "orbital make-up of the electronic states", "method": {"name": "r²SCAN, with Löwdin's projections of the states", "program": "our DFT code", "known_error": "In our tests on 61 crystals, our DFT code and VASP agreed within 0.05 eV on a centre and 1 point on a share nine times in ten, but another choice of orbitals often changes a share by 10 to 60% of itself, and typically moves a centre by 0.1 eV, or by 0.3 for an early metal's d and 0.7 for a metal's p."}, "notes": ["Our DFT code projects the states on free atoms' orbitals, made orthogonal by Löwdin's method, and our own script averages over energy, so counts and shares are approximate.", "A shell's centre is the mean energy of the middle 80% of its filled states, over all its element's atoms, and its marks are the means around their 10% and 90% points. Its count includes its share of the bonds, so a formally empty shell has one too.", "Energies are from the Fermi level, and states are counted down to −17 eV. A shell may have gaps between its marks, so its centre is a mean and needn't be a level. Weight in a distant band can pull a mark far out, and the centre too.", "Densities of states are of both spins, and are converged to about 5%, except beside narrow peaks and in dips. Those at the Fermi level are averaged over about 0.1 eV, so beside a steep edge they take in its tail.", "The rest of the states lies in shells that aren't named, such as most elements' outer s, or in no orbital, as between the atoms. Most metals' empty p shells aren't projected on, so their neighbours' counts and shares take in part of that weight.", "The remaining notes are on the crystal's structure and ground state.", "r²SCAN puts the magnetic metals Cr, Fe and Co too low in energy beside many of their compounds, so one that has been made can seem unstable, most of all where that element is among its competing phases.", "r²SCAN can give a metal moments that are too large, or that the real one lacks, and can choose the wrong order."], "caution": "The crystal's structure or ground state is in some doubt; see the notes after the results.", "structure": {"cell": {"a": 4.316, "c": 11.466}, "sites": [["V", "2a", 0, 0, 0], ["V", "8g", 0, 0.5, 0.1163], ["Cr", "2b", 0, 0, 0.5], ["Ga", "4e", 0, 0, 0.2502]], "relaxed_in": "r²SCAN", "starting_structure": "a calculated one from the Alexandria database"}, "values": {"filled_shells": {"V 3d": {"electrons_per_atom": 3.9, "centre_eV": -1.82, "lower_mark_eV": -3.7, "upper_mark_eV": -0.6}, "Cr 3d": {"electrons_per_atom": 5.2, "centre_eV": -1.92, "lower_mark_eV": -3.3, "upper_mark_eV": -0.9}, "Ga 4s": {"electrons_per_atom": 1.1, "centre_eV": -7.31, "lower_mark_eV": -9.5, "upper_mark_eV": -3.8}, "Ga 4p": {"electrons_per_atom": 2.6, "centre_eV": -3.33, "lower_mark_eV": -7.0, "upper_mark_eV": -1.1}}, "states_at_the_fermi_level_per_eV_per_atom": 0.57, "mean_states_per_eV_per_atom_in_ranges_from_the_fermi_level": {"−1.5 to 0 eV": 0.99, "−0.3 to 0 eV": 0.44, "0 to 0.3 eV": 0.7, "0 to 1.5 eV": 1.03}, "shares_at_the_fermi_level_percent": {"V 3d": 81, "Cr 3d": 8, "Ga 4p": 3, "Ga 4s": 1, "the rest": 8}, "states_at_the_fermi_level_per_eV_per_atom_of_its_element": {"V 3d": 0.74, "Cr 3d": 0.35, "Ga 4s": 0.012, "Ga 4p": 0.058}}, "ground_state": {"method": "r²SCAN", "program": "our DFT code", "energy_above_hull_meV_per_atom": 74, "magnetic_order": "antiferromagnetic"}, "notes_on_the_results": {"notes": ["Within 1.5 eV of the Fermi level the density of states, per eV and atom and averaged over about 0.1 eV, is highest (1.71) at −1.40 eV. It stays above half of that from −2.43 to −0.78 eV, which reaches beyond those 1.5 eV. Within 1.5 eV of the Fermi level it is lowest (0.40) at −0.20 eV.", "The remaining notes are on the crystal's structure and ground state.", "Another structure of this formula, one from OQMD in space group P-4m2, lies 31 meV per atom below the crystal."]}, "run_times": {"this_property": ["Our DFT code, r²SCAN single point with density of states (8 atoms, 9×9×9 k-mesh, 16×16×16 k-mesh for the density of states, spin-polarised): 2.2 min on 16 vCPUs (Intel Xeon)."]}}